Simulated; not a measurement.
{"formula": "SrCo3P2", "space_group": "C2/m", "property": "Bader charges", "method": {"name": "r²SCAN, with Bader's analysis of the density", "program": "our DFT code", "known_error": "In our tests on over 100 crystals, our DFT code's and VASP's mean charges of an element differed by 0.01 e in the median, and by about 0.3 e at most, in perchlorates, where our DFT code's match a calculation with all the electrons."}, "notes": ["Sites are numbered by element in the order of the structure's list, and are given only where an element's atoms differ by 0.05 e or more.", "A Bader charge is not an oxidation state: in a salt it's usually smaller, and in an alloy it also counts how the atoms share the space.", "Our own script averages the atoms' charges, and gives any maximum of the density on a bond between two like atoms of a non-metal or metalloid to those atoms.", "Electrons between the atoms, as in an electride, count as an atom's unless the density has a maximum there.", "The remaining notes are on the crystal's structure and ground state.", "r²SCAN puts the magnetic metals Cr, Fe and Co too low in energy beside many of their compounds, so one that has been made can seem unstable, most of all where that element is among its competing phases.", "r²SCAN can give a metal moments that are too large, or that the real one lacks, and can choose the wrong order."], "caution": "The crystal's structure or ground state is in some doubt; see the notes after the results.", "structure": {"cell": {"a": 15.581, "b": 3.682, "c": 9.369, "beta": 100.78}, "sites": [["Sr", "2a", 0, 0, 0], ["Sr", "4i", 0.1462, 0, 0.715], ["Co", "2d", 0, 0.5, 0.5], ["Co", "4i", 0.064, 0, 0.3595], ["Co", "4i", 0.2218, 0, 0.4031], ["Co", "4i", 0.3005, 0, 0.0026], ["Co", "4i", 0.3605, 0, 0.7708], ["P", "4i", 0.1995, 0, 0.1502], ["P", "4i", 0.3536, 0, 0.5371], ["P", "4i", 0.5011, 0, 0.2582]], "relaxed_in": "r²SCAN", "starting_structure": "a guess, made by putting other elements into a known structure and scaling its cell"}, "values": {"mean_charges_e": {"Sr": 1.35, "Co": 0.08, "P": -0.8}, "charges_of_unlike_sites_e": {"Co1": 0.11, "Co2": 0.11, "Co3": 0.14, "Co4": 0.05, "Co5": 0.03, "P1": -0.84, "P2": -0.64, "P3": -0.92}, "mean_basin_volumes_Å3": {"Sr": 16.8, "Co": 12.2, "P": 17.3}}, "ground_state": {"method": "r²SCAN", "program": "our DFT code", "energy_above_hull_meV_per_atom": 127, "magnetic_order": "ferrimagnetic"}, "notes_on_the_results": {"notes": ["The remaining notes are on the crystal's structure and ground state.", "The crystal's relaxation moved far from the starting structure."]}, "run_times": {"this_property": ["Our DFT code, r²SCAN single point with Bader charges (18 atoms, 480 k-points, spin-polarised): 4.1 min on 16 vCPUs (Intel Xeon)."]}}